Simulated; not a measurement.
{"formula": "WMo2O6", "space_group": "P4_2/mnm", "property": "Raman spectrum", "method": {"name": "harmonic modes at Γ, from force constants by displacements in r²SCAN+U", "program": "The DFT code, with our own scripts for the modes and their symmetries", "known_error": "In our tests on 11 magnets with a gap, ten of them with a U, half of 62 measured Raman lines were met within 1.2%, and nine in ten within 3.8%."}, "notes": ["Only a few kinds of bond are examined in naming a mode's motion, so it may also stretch others.", "Scattering by magnons is left out.", "The values leave out spin–orbit coupling.", "The remaining notes are on the crystal's structure and ground state.", "The gap in r²SCAN+U may be too narrow, but a U on Mo or W can also open a gap in a crystal that is really a metal.", "r²SCAN+U can choose the wrong magnetic order, or give one to a crystal that really has none."], "caution": "The crystal's structure or ground state is in some doubt; see the notes after the results.", "structure": {"cell": {"a": 4.776, "c": 9.368}, "sites": [["W", "2a", 0, 0, 0], ["Mo", "4e", 0, 0, 0.3359], ["O", "4f", 0.2873, 0.2873, 0], ["O", "8j", 0.3106, 0.3106, 0.3477]], "relaxed_in": "r²SCAN+U (U = 3 eV on W and 2.7 eV on Mo)", "starting_structure": "a calculated one from the Alexandria database"}, "values": {"lines_allowed_by_symmetry": 16, "strongest_line_cm-1": null, "strongest_line_percent_of_area": null, "strongest_line_efficiency_1e-9_per_cm_per_sr": null, "total_efficiency_1e-9_per_cm_per_sr": null, "lines": [{"frequency_cm-1": 131, "symmetry": "B1g", "kinetic_energy_and_motion": "O 100%"}, {"frequency_cm-1": 155, "symmetry": "Eg", "kinetic_energy_and_motion": "Mo 89%"}, {"frequency_cm-1": 225, "symmetry": "Eg", "kinetic_energy_and_motion": "Mo 92%"}, {"frequency_cm-1": 249, "symmetry": "B2g", "kinetic_energy_and_motion": "Mo 90%"}, {"frequency_cm-1": 254, "symmetry": "A1g", "kinetic_energy_and_motion": "Mo 97%"}, {"frequency_cm-1": 288, "symmetry": "Eg", "kinetic_energy_and_motion": "O 94%"}, {"frequency_cm-1": 403, "symmetry": "B1g", "kinetic_energy_and_motion": "O 100%"}, {"frequency_cm-1": 419, "symmetry": "Eg", "kinetic_energy_and_motion": "O 90%"}, {"frequency_cm-1": 491, "symmetry": "Eg", "kinetic_energy_and_motion": "O 98%"}, {"frequency_cm-1": 509, "symmetry": "A1g", "kinetic_energy_and_motion": "O 98%"}, {"frequency_cm-1": 604, "symmetry": "B2g", "kinetic_energy_and_motion": "O 91%"}, {"frequency_cm-1": 611, "symmetry": "Eg", "kinetic_energy_and_motion": "O 98%; stretches W–O"}, {"frequency_cm-1": 648, "symmetry": "B2g", "kinetic_energy_and_motion": "O 100%; stretches W–O"}, {"frequency_cm-1": 652, "symmetry": "A1g", "kinetic_energy_and_motion": "O 100%; stretches W–O"}, {"frequency_cm-1": 814, "symmetry": "A1g", "kinetic_energy_and_motion": "O 100%; stretches W–O"}, {"frequency_cm-1": 819, "symmetry": "B2g", "kinetic_energy_and_motion": "O 99%; stretches W–O"}], "optical_modes_by_where_symmetry_allows_them": {"Raman": "4A1g + 2B1g + 4B2g + 6Eg", "infrared": "4A2u + 8Eu", "neither Raman nor infrared": "A1u + 2A2g + 5B1u + B2u"}}, "ground_state": {"method": "r²SCAN+U", "program": "dft", "energy_above_hull_meV_per_atom": 0, "magnetic_order": "antiferromagnetic"}, "notes_on_the_results": {"notes": ["The lines' areas aren't calculated. The DFT code gives a magnet's only in a GGA, and in PBEsol without a U this one has no gap, or almost none.", "A separate calculation of its harmonic spectrum, by frozen waves, found no imaginary mode at its own wavevectors.", "The remaining notes are on the crystal's structure and ground state.", "A U works against bonds between atoms of Mo or W, and favours moments in their place. In this crystal, atoms of Mo or W have moments, and their polyhedra share edges or faces. Not all such neighbours really bond. But if these do, their moments, their couplings and the gap may be false, and a form with shorter bonds may be more stable. An oxide may also seem much more stable than it is: of 36 with such moments, the U lowered the energy above the hull in 28, and by over 100 meV per atom in 11."]}, "run_times": {"this_property": ["r²SCAN+U finite-difference Γ-point phonons with their ground state (18 atoms, 64 k-points, spin-polarised): 4.5 min on 16 vCPUs (AMD EPYC).", "PBEsol single point (18 atoms, 75 k-points, spin-polarised): 19 s on 4 vCPUs (Intel Xeon).", "Together these used 74 vCPU-minutes."]}}